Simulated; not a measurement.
{"formula": "Sr3CaNp2N6", "space_group": "C2/m", "property": "band gap", "method": {"name": "HSE06, without phonons or spin–orbit coupling", "program": "dft", "known_error": "We have no test on such magnets, and in our tests on four magnetic dioxides of actinides HSE06 missed the measured gap by 0.3 eV on average."}, "notes": ["Whether the gap is direct is judged in the zone of the magnetic cell, which is 4 times as large as the crystal's primitive cell and folds its bands.", "Spin–orbit coupling, which is left out, splits a partly filled f shell, and may change this gap markedly.", "The remaining notes are on the crystal's structure and ground state.", "A partly filled 5f shell has several states in r²SCAN, and a calculation can end in one that is up to 0.1 eV per atom above the lowest, with another gap and another ranking of the magnetic orders.", "The ground state's moments on neptunium are the spins alone, without the orbital moments that spin–orbit coupling brings. The real moments on neptunium, and their order, may be quite different, or they may vanish.", "r²SCAN puts the filled 5f levels of neptunium too high and the empty ones too low, so the real gap may be much wider than r²SCAN's.", "r²SCAN can choose the wrong magnetic order, or give one to a crystal that really has none."], "caution": "The crystal's structure or ground state is in some doubt; see the notes after the results.", "values": {"band_gap_eV": 1.93, "gap_type": "direct", "least_direct_gap_eV": 1.93, "band_gap_with_spin_orbit_eV": null}, "structure": {"cell": {"a": 15.186, "b": 3.669, "c": 7.345, "beta": 105.41}, "sites": [["Sr", "2a", 0, 0, 0], ["Sr", "4i", 0.337, 0, 0.6606], ["Ca", "2c", 0, 0, 0.5], ["Np", "4i", 0.3321, 0, 0.1766], ["N", "4i", 0.1655, 0, 0.6167], ["N", "4i", 0.1887, 0, 0.0822], ["N", "4i", 0.4723, 0, 0.2378]], "relaxed_in": "r²SCAN", "starting_structure": "a calculated one from the Alexandria database"}, "ground_state": {"method": "r²SCAN", "program": "dft", "energy_above_hull_meV_per_atom": 7, "band_gap_eV": 0.75, "band_gap_with_spin_orbit_eV": 0.63, "magnetic_order": "antiferromagnetic"}, "notes_on_the_results": {"notes": ["HSE06 with spin–orbit coupling isn't set up here for magnets. The change that the coupling makes in r²SCAN would leave a gap of 1.80 eV, but what it does to this partly filled shell there needn't hold in HSE06.", "The remaining notes are on the crystal's structure and ground state.", "In its magnetic order, a distortion strains the crystal by up to 0.2% and shifts atoms by up to 0.03 Å, which is averaged out in the structure that is given.", "The ground state's band edges weren't searched for again with spin–orbit coupling, so its gap with that may be too wide."]}, "run_times": {"this_property": ["HSE06 single point with band energies, 2 runs (48 atoms, 12 k-points, bands at 7 k-points, spin-polarised): 2.1 to 3.0 h each on 32 vCPUs (Intel Xeon).", "PBEsol+U single point, with its SCF unconverged, 2 runs (48 atoms, 4 k-points, spin-polarised): 6.0 to 9.9 min each on 4 vCPUs (Intel Xeon).", "PBEsol+U single point (48 atoms, 4 k-points, spin-polarised): 4.9 min on 16 vCPUs (Intel Xeon).", "PBEsol+U single point (48 atoms, 4 k-points, spin-polarised): 87 s on 4 vCPUs (Intel Xeon).", "PBEsol+U search for the lowest filling of the orbitals (48 atoms, 4 k-points, spin-polarised, light settings): 5.7 min on 16 vCPUs (AMD EPYC).", "Together these used 167 vCPU-hours."]}}